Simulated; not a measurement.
{"formula": "AgAsF6", "space_group": "P-31c", "property": "spin–orbit splittings at the band edges", "method": {"name": "r²SCAN with spin–orbit coupling", "program": "dft", "known_error": "In our tests on 11 semiconductors with no atom heavier than tellurium, r²SCAN's split-off energies were typically 5% under the measured ones (in Carrier and Wei, arXiv:cond-mat/0403409), while its gaps are usually too narrow, and its spin splittings have had only one test against measurement (Sakano et al., arXiv:1205.3005)."}, "notes": ["The bands, and so the gap, were made self-consistent with spin–orbit coupling, with no atom moved.", "The crystal has an inversion, which with time reversal keeps every level twofold, so no band's spins are split.", "The remaining notes are on the crystal's structure and ground state.", "r²SCAN puts Cu's and Ag's filled d levels too high, so such a compound's gap is typically 1 to 2 eV too narrow, and can close."], "values": {"r²SCAN_gap_without_the_coupling_eV": 2.87, "r²SCAN_gap_with_the_coupling_eV": 2.77, "valence_top_at": "Γ", "conduction_bottom_at": "Γ", "valence_spin_splitting_meV": 0, "valence_spin_splitting_coefficient_α_eV_Å": 0, "conduction_spin_splitting_meV": 0, "conduction_spin_splitting_coefficient_α_eV_Å": 0}, "structure": {"cell": {"a": 5.153, "c": 9.784}, "sites": [["Ag", "2c", "1/3", "2/3", 0.25], ["As", "2b", 0, 0, 0], ["F", "12i", 0.0349, 0.2918, 0.603]], "relaxed_in": "r²SCAN", "starting_structure": "a calculated one from the Alexandria database"}, "ground_state": {"method": "r²SCAN", "program": "dft", "energy_above_hull_meV_per_atom": 0, "magnetic_order": "none"}, "notes_on_the_results": {"notes": ["Without the coupling, neither edge is a threefold level that lies clear of the other bands, so no split-off energy is given."]}, "run_times": {"this_property": ["r²SCAN+SOC single point with band energies (16 atoms, 48 k-points, with a search for the band edges over many further k-points): 10 s on 16 vCPUs (AMD EPYC)."]}}